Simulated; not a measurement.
{"formula": "MgNiMnO(PO4)2", "space_group": "Pnma", "property": "band gap", "method": {"name": "HSE06, without phonons or spin–orbit coupling", "program": "dft", "known_error": "In our tests on 44 magnetic insulators of 3d metals, HSE06 missed the measured gap, mostly an edge of absorption, by 0.7 eV on average, and was usually too wide."}, "notes": ["The remaining notes are on the crystal's structure and ground state.", "r²SCAN+U can choose the wrong magnetic order, or give one to a crystal that really has none."], "caution": "The crystal's structure or ground state is in some doubt; see the notes after the results.", "structure": {"cell": {"a": 14.07, "b": 6.163, "c": 6.998}, "sites": [["Mg", "4c", 0.2172, 0.25, 0.1085], ["Ni", "4a", 0, 0, 0], ["Mn", "4c", 0.1205, 0.25, 0.6494], ["P", "4c", 0.3032, 0.25, 0.6022], ["P", "4c", 0.4318, 0.25, 0.1317], ["O", "4c", 0.0015, 0.25, 0.5312], ["O", "4c", 0.0615, 0.25, 0.865], ["O", "4c", 0.2284, 0.25, 0.4383], ["O", "4c", 0.2374, 0.25, 0.785], ["O", "4c", 0.4836, 0.25, 0.3213], ["O", "8d", 0.1392, 0.5584, 0.6203], ["O", "8d", 0.1395, 0.5399, 0.1051]], "relaxed_in": "r²SCAN+U (U = 2.4 eV on Ni and 1.7 eV on Mn)", "starting_structure": "a calculated one from the Materials Project"}, "values": {"band_gap_eV": 2.22, "gap_type": "direct", "valence_top_at": "Γ", "conduction_bottom_at": "Γ", "least_direct_gap_eV": 2.22, "sizes_of_the_largest_moments_within_atomic_spheres_μB": {"Mn": 2.37, "Ni": 1.7}}, "ground_state": {"method": "r²SCAN+U", "program": "dft", "energy_above_hull_meV_per_atom": 55, "band_gap_eV": 1.07, "magnetic_order": "ferrimagnetic", "kind_of_order_is_decided_in_this_method": false}, "notes_on_the_results": {"notes": ["Both edges belong to the majority spin.", "The remaining notes are on the crystal's structure and ground state.", "The magnetic order is undecided, since the lowest states are too close to rank with confidence.", "The gap depends on the order: in r²SCAN+U and on the same k-points, another state, with opposed spins and no net moment, has a gap that is 0.19 eV wider."]}, "run_times": {"this_property": ["HSE06 single point with band energies (56 atoms, 18 k-points, bands at 6 k-points, spin-polarised): 2.6 min on 32 vCPUs (Intel Xeon)."]}}